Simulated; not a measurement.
{"film": "Al3Sc", "face": "Al₃Sc(111)", "precursor": "ScI3", "co_reactants": ["Al(CH3CH(CH2)CH3)3"], "abbreviations": {"CH3CH(CH2)CH3": "isobutyl, C4H9"}, "about": "A calculated cycle of thermal atomic layer deposition (ALD), in growth on one face of the film itself, so it says nothing of nucleation on another material. Its values are calculated, and use a measurement only where they say so. The precursor and the process may never have been tried, and volatility wasn't calculated. * marks an adsorbed species, (g) a gas and (s) a solid. Formulas show which atoms are joined, and no multiple bonds.", "caveat": "In rev-vdW-DF2's tests of this slab with Cl, CO and an adatom, a finer k-mesh than the energies' moved an energy of adsorption by up to 0.03 eV (2.3%), a wider cell (where the site was the same) by 0.04 eV (2.8%), and more held layers by 0.11 eV (7.6%), where the percentages are of those energies' mean size.", "series": ["Thermal ALD on Al₃Sc(111) with Al(CH3CH(CH2)CH3)3, in which the metal's precursor changes", "Thermal ALD on Al₃Sc(111) from ScI3, in which the co-reactant changes", "Thermal ALD from ScI3 and Al(CH3CH(CH2)CH3)3, in which the film or its face changes"], "conditions": "ScI3 at 10 Pa for 2 s, then Al(CH3CH(CH2)CH3)3 at 100 Pa for 10 s, each followed by 5 s in vacuum. Single ScI3 units are in equilibrium with larger molecules, which are taken to land as such units with no barrier.", "method": {"slab": "The slab was cut from the crystal at rev-vdW-DF2's lattice (a = 4.094 Å), and is 7.3 Å thick, with its lowest 50% of atoms held and Al and Sc outermost. In rev-vdW-DF2 it had the lowest surface energy of 9 endings of 5 low-index faces that aren't polar, each in its smallest cell, at chemical potentials midway between those of the film's equilibria with its two neighbouring solids.", "dft": "Plane-wave PAW DFT in our DFT code. Each adsorbed fragment and each step was calculated alone on a slab about 11 to 14 Å wide. Learned potentials proposed poses and paths, and rev-vdW-DF2 gave the structures and the adsorbates' harmonic vibrations. r²SCAN+rVV10, optB88-vdW and RPBE are single points on those. optB88-vdW is close kin to rev-vdW-DF2, so their agreement shows little. RPBE has no dispersion, and can leave a molecule unbound on those structures, which acts as a false barrier to its landing, so its kinetics means little for bulky precursors.", "network": "The steps were listed by rule: the loss of each ligand, the scissions of small fragments, chosen transfers of H and of ligands, and the ways to volatile products. A step outside that list may be faster. A metal complex or silane that any of our cycles doses is taken only in the pose in which it lands, even where a step makes it on the face. Some have a form that is lower by 0.2 to about 2 eV, so such a step can be far too slow. A larger ligand breaks down only by the one or two routes that a rough search with the learned potential PET-MAD found easiest, and takes H in one order. That choice matters: for one Ru precursor, adding other cycles' carbon fragments cut the growth 7 to 600 times, and the precursor's own deposition thousands of times. The co-reactant by itself runs on all this cycle's steps, which depend on the precursor's ligands, so its own deposit, and whether growth counts as self-limited, can differ greatly between cycles on one face.", "rates": "Harmonic transition-state theory, on the adsorbates' own modes less a saddle's lowest, with those under 50 cm⁻¹ raised to that, and ideal gases with their full entropy. There's no tunnelling, and equivalent paths count once. Diffusion and a molecule's landing in its adsorbed state are assumed to have no barrier. An atom joins or leaves a solid, with no barrier, as a bare adatom. On a flat face a lone one usually lies well above the solid, so the last ligand may leave more easily at a real step or island. A metal atom can also do so with one of the face's O, as at a kink, and in a further run with one halogen. Either can give etching, which may or may not be real. Where DFT's layers of a compound film's own elements, or of Al or Zn, gather into islands, atoms also pass straight between those and the solids, which can speed etching as well as growth, though a step's values are a lone adatom's. Other atoms first have to leave theirs.", "simulation": "Our own mean-field rate equations, with 15 sites a nm² and nothing fitted to measurements, ran from the clean face for up to 100 cycles. Residues can go on building up for thousands, so even a growth that isn't marked as still changing may later fall, or stop. By-products never return, one with a metal, Si or B but no C or H leaves no faster than its vapour pressure in that functional allows (where it isn't also a reactant, and the calculated solids and 100 Pa of O2 can make it up; RPBE's is often many powers of ten above the others', and can give false etching), and the face keeps its structure. In a cycle, residues stay on top and block the face, and a solid that their chemical potentials favour is only noted. The precursor was also run by itself, on the steps that all its cycles on this face share, and once more with its metal's carbides, nitrides, oxides and phosphides free to grow and one atomic layer of the film within reach. Any carbon of its own can also become graphite, with no barrier, in a third such run, and in no other. In those three its own O, and its N except on a nitride, are crowded as its other fragments are. No other solid has a surface of its own, so the model can miss the growth of an oxide that ends a real window. The cycles ended sooner only where they repeated exactly, or were very slow to integrate. Any others are marked as still changing if their deposit varied by over 5% plus 0.005 atoms a nm² in the last 30, unless they swing. A swing's mean can depend on the time steps. The metal and each calculated compound of the film's two elements can grow, with no barrier to nucleation or to mixing, though a bare metal atom reaches a compound only through its pure solid, and one atomic layer of the earlier film can react in each cycle, or in the whole of a reactant's run by itself. Many windows rest on that depth. Bare foreign adatoms that are under 1e-20 a site name no solid, unless the face also holds islands of them, or bare carbon chains.", "crowding": "A fragment's binding weakens as in DFT's layers of it, or of one with the same two or more atoms other than H, and steeply beyond the densest, which a small cell can make too sharp for a large ligand. Any other, and NH3, is raised by the layer's spreading pressure times its van der Waals footprint, and if it's volatile by at most its binding. Any attraction in DFT's layers is left out, unless single atoms gather into islands. A gas with a calculated vapour pressure counts as volatile above 1e-4 Pa, a sharp switch that can itself start or stop the growth. Only this cycle's own layers lend their curves, so another cycle on this face may crowd the same fragment differently. A molecule that may lie on top of the layer takes almost no room, so one that evaporates slowly can pile up past a layer. A metal complex's saddle is raised as its reactants are, and any other by the mean of its two sides. There are no hydrogen bonds between unlike species, so NH3 and H2O are hindered too much. In 5678 of our rev-vdW-DF2 calculations of a fragment or a saddle in a layer of another, made after this rule was chosen, the mean rise was 0.52 eV, and 0.80 eV by this rule, whose mean error was 0.50 eV (77% of the rises' mean size). 40% of those layers were of O, CO, Cl or F, and 75% on pure metals. A full layer can jam, since a step's products need their whole size in it, which can give a false lack of growth. Growth can be very sensitive to those sizes: making one residue 7% smaller cut one cycle's a hundredfold, and giving fragments that differ only in H their own sizes, in place of one, moved some onsets by over 200 K, in several functionals alike. The model also assumes that H crowds only H, that bare metal atoms crowd only each other, that a co-reactant's own O, N, halogen, Si, B, Al or Zn species crowd only each other (but for O beside a halide or oxide precursor), and that all the rest crowd each other. In DFT's layers those groups do crowd each other. The assumption stands in for a real layer's defects and for reactions on top of it, so the groups' amounts can add up to more than a real face holds. One further run has a single group. Where a layer was calculated in two cells, and its lone fragment binds more strongly in the wider one than in the narrower, that gain is left out, as is any smaller repulsion."}, "checks_against_measurements": ["This model missed our pass mark against published processes (70% of each outcome right, and temperatures within 50 K, better than guessing their median and 75% in order). So did an earlier version, whose cases guided its changes. It ran at its own doses, on flat faces, and is fitted to no case, but wasn't built blind to any. Growth counted, self-limited or not, at any temperature that the paper tried, unless one foreign solid stayed favoured. The figures are rev-vdW-DF2's. Its new cases are too few for a pass. Of 6 processes that grew the metal, it grew it in 3, but all of those are just old cases with one more dose. In 6 that grew an oxide or a nitride, it grew no metal, but nothing else either. For 7 precursors, its temperatures of decomposition were a mean 219 K from the published ones (42% of the absolute temperature; +162 K with its sign), or 120 K (23%; +40 K) if their carbon can become graphite, against 85 K for guessing their median. Many of the published ones are only upper bounds, and one is disputed. On the old cases, which are no test of the changes, it grew the metal in 19 of the 24 that did (RPBE in 4, and rev-vdW-DF2 in 2 if every adsorbate crowds every other), and wrongly in 3 of the 11 that didn't. It was off by 78 K (16%; +58 K) in 18 lowest reported temperatures of growth, against 47 K for guessing, and by 267 K (50%; +255 K) in 8 of decomposition, or 126 K (24%; +37 K) with graphite, against 86 K. Temperatures outside 50 to 650 °C count as those ends, and without graphite 9 of the 15 precursors didn't decompose below 650 °C. Most of the processes that grew the metal burn the ligands of Ru, Rh or Ir, and none confirms the model's growth from a chloride, or of a silicide or an aluminide.", "Against the tabulated enthalpies of 26 whole reactions of 12 precursors (halides, carbonyls and RuO₄), for each molecule of precursor, the mean absolute error was 1.57 eV (47% of the mean size) in rev-vdW-DF2, 1.59 (47%) in r²SCAN+rVV10, 1.94 (57%) in optB88-vdW and 1.76 (52%) in RPBE. Every one was too far uphill in every method, so the methods' spread doesn't show this error. VASP repeated three of them in all but RPBE, and was a further 0.05 to 0.36 eV uphill (2% to 13% of the error). In rev-vdW-DF2, 93 differences between them of over 0.3 eV (5.1 on average) were 15% off, and 95% had the right sign. So rev-vdW-DF2 missed our pass mark (0.5 eV and 15%). For 3 that burn two precursors' ligands, the mean absolute error was 5.53 eV (8.9% of the mean size) in rev-vdW-DF2, 4.46 (7.1%) in r²SCAN+rVV10, 5.67 (9.1%) in optB88-vdW and 4.88 (7.8%) in RPBE. So rev-vdW-DF2 missed our pass mark (the same).", "Against 15 barriers of small molecules on Ru, Rh, Ir and NiAl, derived from measurements (three are those of functionals that match molecular beams, one of them RPBE), the mean absolute error was 0.41 eV (46% of the mean size) in rev-vdW-DF2, 0.50 (55%) in r²SCAN+rVV10, 0.35 (39%) in optB88-vdW and 0.16 (18%) in RPBE. On average rev-vdW-DF2 put the 7 from the gas 0.56 eV (77%) too low, the 5 splittings on the surface 0.29 eV (31%) too low and the 3 recombinations 0.28 eV (22%) too high. In rev-vdW-DF2, 29 differences between them of over 0.2 eV (0.87 on average) were 58% off, and 86% had the right sign. So rev-vdW-DF2 missed our pass mark (0.2 eV and 25%, with differences under 50% off and 85% right in sign). RPBE met it. Trends between faces are barely tested. No measured case had a halogen, a precursor or a large ligand, or was on Mo or a silicide.", "Against 9 binding energies of H, O and small molecules on Ru, Rh and Ir, derived from measurements, the mean absolute error was 0.33 eV (29% of the mean size) in rev-vdW-DF2, 0.49 (43%) in r²SCAN+rVV10, 0.33 (29%) in optB88-vdW and 0.29 (25%) in RPBE. In rev-vdW-DF2, all of them were too strong. RPBE's error is mostly that of NH₃ and two alkanes, which it binds too weakly or not at all. In rev-vdW-DF2, 7 differences between them of over 0.2 eV (0.61 on average) were 25% off, and 100% had the right sign. So rev-vdW-DF2 missed our pass mark (0.2 eV and 25%, with differences under 50% off and 85% right in sign). Trends between faces are barely tested. No measured case had a halogen, a precursor or a large ligand, or was on Mo or a compound."], "this_network": {"fragments": 54, "steps": {"with a saddle": 71, "with no saddle on their lowest proposed path": 5, "with an estimated top": 1, "dropped, since a fragment of theirs falls apart by itself": 1}, "layers": 10}, "how_steps_are_given": "Each functional's list is the reaction energy and the barrier (electronic, in eV), and log10 of the rate constant per second at 200, 300 and 400 °C. All are for the bare face, and count from reactants that lie apart, so crowding changes them. A rate is the constant times each reactant's coverage, and a landing's is for one site at its dose's pressure. The bonds and the prefactor are rev-vdW-DF2's, and the prefactor goes with the electronic barrier at 300 °C. The lists of fastest steps rank only scissions, chosen transfers and desorption, and not additions or most other reverse steps, which may be faster.", "cycle": {"simulation": "rev-vdW-DF2's at 350 °C", "outcome": "the cycles deposit an excess of the co-reactant's metal, off the film's composition, with solid C favoured; the co-reactant by itself, from the clean face, goes on depositing its own metal", "its last cycle's balance for each Sc atom, to two figures, without traces but with side reactions, which an endless supply of gas can make huge": "520000 Al(CH3CH(CH2)CH3)3(g) + 0.53 [ScI3]2(g) → 0.99 Al3Sc(s) + 520000 Al(s) + 1.9 Al(CH3CH(CH2)CH3)2I(g) + 0.068 ScI3(g) + 1.1 AlI(g) + 5.8 CH3CH(CH3)CH3(g) + 1.6e+06 CH3C(CH2)CH3(g) + 0.22 CH3CHCH2(g) + 0.53 CH3CCH(g) + 60 C2H4(g) + 0.12 C2H2(g) + 780000 H2(g) + CH4(g)", "route": "One closed route along that cycle's net flows, for one unit of Al3Sc. Others run beside it, so its net reaction needn't be the balance.", "net": {"reaction": "6 Al(CH3CH(CH2)CH3)3(g) + 1/2 [ScI3]2(g) → Al3Sc(s) + 3 Al(CH3CH(CH2)CH3)2I(g) + 12 CH3C(CH2)CH3(g) + 6 H2(g)", "electronic energy, and free energy at 200, 300 and 400 °C with each gas at 1 bar, in eV": {"rev-vdW-DF2": [8.05, -3.92, -6.05, -8.19], "r²SCAN+rVV10": [9.25, -2.73, -4.86, -7.0], "optB88-vdW": [8.64, -3.34, -5.47, -7.61], "RPBE": [5.28, -6.69, -8.82, -10.96]}, "agreement": "The functionals agree on the sign at 300 °C, where they differ by up to 3.96 eV, or 63% of its mean size.", "by_other_methods": {"about": "Enthalpy at 298 K, partly from measurement. The gases and the solid's free atoms are in each method, in Gaussians, with rev-vdW-DF2's vibrations. The atoms condense by their elements' measured enthalpies of sublimation (CRC Handbook, 2000), and a compound forms from its elements in rev-vdW-DF2. It has no spin–orbit coupling, whose lowering of a heavy atom would put deposition further downhill. No rate or simulation uses it. Against the tabulated enthalpies of 12 reductions of gaseous halides and oxides by H₂, the mean absolute error was 0.46 eV (20% of the mean size) in ωB97M-V, 0.55 (23%) in ωB97M(2) and 0.35 (15%) in CCSD(T). So ωB97M-V missed our pass mark (0.5 eV and 15%). On the 26 reactions by which the slabs' methods were checked, the mean absolute error was 0.72 eV (21% of the mean size) in ωB97M-V, 0.85 (25%) in ωB97M(2) and 0.32 (9.4%) in CCSD(T). On the 3 that burn ligands, the mean absolute error was 1.68 eV (2.7% of the mean size) in ωB97M-V, 1.68 (2.7%) in ωB97M(2) and 0.32 (2.1%) in CCSD(T) (on the 1 that gave a value). No scored case had Rh or Ir.", "enthalpy_at_25_°C_eV": {"CCSD(T)": 7.31, "ωB97M-V": 7.72, "ωB97M(2)": 7.8}}}, "doses": [{"dose": "ScI3", "sum": "1/2 [ScI3]2(g) → ScI3*", "steps": [{"step": "[ScI3]2(g) → 2 ScI3*", "times": "1/2", "rev-vdW-DF2": [-5.33, 0.0, 3.4, 3.4, 3.1], "r²SCAN+rVV10": [-5.44, 0.0, 3.4, 3.4, 3.3], "optB88-vdW": [-5.37, 0.0, 3.4, 3.4, 3.2], "RPBE": [-3.04, 0.0, 3.3, 1.7, 0.0]}]}, {"dose": "Al(CH3CH(CH2)CH3)3", "sum": "6 Al(CH3CH(CH2)CH3)3(g) + ScI3* → Al3Sc(s) + 3 Al(CH3CH(CH2)CH3)2I(g) + 12 CH3C(CH2)CH3(g) + 6 H2(g)", "steps": [{"step": "Al(CH3CH(CH2)CH3)3(g) → Al(CH3CH(CH2)CH3)3*", "times": "6", "rev-vdW-DF2": [-1.57, 0.0, 4.8, 4.7, 4.7], "r²SCAN+rVV10": [-1.59, 0.0, 4.8, 4.7, 4.7], "optB88-vdW": [-1.68, 0.0, 4.8, 4.7, 4.7], "RPBE": [0.37, 0.37, -5.5, -4.7, -4.1]}, {"step": "Al(CH3CH(CH2)CH3)3* → Al(CH3CH(CH2)CH3)2* + CH3CH(CH2)CH3*", "times": "6", "rev-vdW-DF2": [-0.43, 0.26, 8.9, 9.4, 9.7], "r²SCAN+rVV10": [-0.48, 0.24, 9.1, 9.5, 9.8], "optB88-vdW": [-0.35, 0.3, 8.5, 9.0, 9.4], "RPBE": [-0.51, 0.31, 8.3, 8.9, 9.3], "bonds_at_the_saddle": "Al–C 2.71 Å", "log10_prefactor": 11.6}, {"step": "Al(CH3CH(CH2)CH3)2* → Al(CH3CH(CH2)CH3)* + CH3CH(CH2)CH3*", "times": "3", "rev-vdW-DF2": [0.1, 0.84, 4.5, 6.0, 7.0], "r²SCAN+rVV10": [0.0, 0.83, 4.5, 6.0, 7.1], "optB88-vdW": [0.16, 0.83, 4.6, 6.1, 7.1], "RPBE": [0.14, 0.84, 4.5, 6.0, 7.1], "bonds_at_the_saddle": "Al–C 3.18 Å", "log10_prefactor": 13.3}, {"step": "Al(CH3CH(CH2)CH3)* → Al* + CH3CH(CH2)CH3*", "times": "3", "rev-vdW-DF2": [0.27, 1.19, 0.8, 3.0, 4.5], "r²SCAN+rVV10": [0.3, 1.37, -1.0, 1.4, 3.2], "optB88-vdW": [0.32, 1.19, 0.8, 2.9, 4.5], "RPBE": [0.59, 1.35, -0.8, 1.6, 3.3], "bonds_at_the_saddle": "Al–C 3.03 Å", "log10_prefactor": 13.4}, {"step": "CH3CH(CH2)CH3* → CH3C(CH2)CH3* + H*", "times": "12", "rev-vdW-DF2": [0.19, 0.65, 7.8, 8.8, 9.5], "r²SCAN+rVV10": [0.21, 0.73, 7.0, 8.1, 8.9], "optB88-vdW": [0.13, 0.65, 7.8, 8.8, 9.5], "RPBE": [0.06, 0.7, 7.3, 8.4, 9.1], "bonds_at_the_saddle": "C–H 1.53 Å", "log10_prefactor": 14.5}, {"step": "CH3C(CH2)CH3* → CH3C(CH2)CH3(g)", "times": "12", "rev-vdW-DF2": [0.63, 0.63, 9.8, 10.8, 11.5], "r²SCAN+rVV10": [0.67, 0.67, 9.4, 10.5, 11.2], "optB88-vdW": [0.69, 0.69, 9.2, 10.3, 11.1], "RPBE": [-0.06, 0.0, 13.0, 13.1, 13.1], "log10_prefactor": 16.4}, {"step": "ScI3* → ScI2* + I*", "rev-vdW-DF2": [0.64, 0.69, 5.0, 6.3, 7.2], "r²SCAN+rVV10": [0.64, 0.75, 4.4, 5.8, 6.8], "optB88-vdW": [0.68, 0.71, 4.9, 6.2, 7.1], "RPBE": [0.59, 0.66, 5.3, 6.6, 7.4], "bonds_at_the_saddle": "Sc–I 4.48 Å", "log10_prefactor": 12.4}, {"step": "ScI2* → ScI* + I*", "rev-vdW-DF2": [0.78, 0.81, 3.8, 5.3, 6.4], "r²SCAN+rVV10": [0.83, 0.9, 2.8, 4.5, 5.7], "optB88-vdW": [0.82, 0.83, 3.7, 5.2, 6.3], "RPBE": [0.8, 0.83, 3.6, 5.2, 6.2], "bonds_at_the_saddle": "Sc–I 4.44 Å", "log10_prefactor": 12.5}, {"step": "ScI* → Sc* + I*", "note": "Its lowest proposed path had no saddle. Any further barrier is the height of a pose on that path over the lowest one.", "rev-vdW-DF2": [0.83, 0.87, 3.9, 5.6, 6.8], "r²SCAN+rVV10": [0.94, 1.0, 2.5, 4.5, 5.8], "optB88-vdW": [0.87, 0.9, 3.6, 5.4, 6.6], "RPBE": [0.92, 0.94, 3.1, 4.9, 6.2], "log10_prefactor": 13.2}, {"step": "Al(CH3CH(CH2)CH3)2* + I* → Al(CH3CH(CH2)CH3)2I*", "times": "3", "rev-vdW-DF2": [0.2, 0.22, 9.5, 9.9, 10.2], "r²SCAN+rVV10": [0.21, 0.26, 9.0, 9.5, 9.8], "optB88-vdW": [0.21, 0.22, 9.5, 9.9, 10.2], "RPBE": [0.35, 0.4, 7.6, 8.4, 8.9], "bonds_at_the_saddle": "Al–I 3.64 Å", "log10_prefactor": 11.8}, {"step": "Al(CH3CH(CH2)CH3)2I* → Al(CH3CH(CH2)CH3)2I(g)", "times": "3", "rev-vdW-DF2": [2.07, 2.07, -2.7, 1.0, 3.6], "r²SCAN+rVV10": [2.12, 2.12, -3.2, 0.6, 3.3], "optB88-vdW": [2.12, 2.12, -3.3, 0.6, 3.2], "RPBE": [0.34, 0.34, 13.0, 13.1, 13.1], "log10_prefactor": 19.2}, {"step": "2 H* → H2*", "times": "6", "note": "Its top is the highest of several saddles.", "rev-vdW-DF2": [0.59, 1.05, 2.3, 4.3, 5.6], "r²SCAN+rVV10": [0.71, 1.14, 1.3, 3.5, 4.9], "optB88-vdW": [0.6, 1.1, 1.8, 3.8, 5.2], "RPBE": [0.52, 1.03, 2.5, 4.4, 5.8], "bonds_at_the_saddle": "H–H 1.01 Å", "log10_prefactor": 13.5}, {"step": "H2* → H2(g)", "times": "6", "rev-vdW-DF2": [0.28, 0.28, 11.8, 12.1, 12.3], "r²SCAN+rVV10": [0.3, 0.3, 11.5, 11.9, 12.2], "optB88-vdW": [0.27, 0.27, 11.9, 12.2, 12.4], "RPBE": [0.09, 0.09, 13.0, 13.1, 13.1], "log10_prefactor": 14.6}, {"step": "Sc* → Sc(s)", "reaction_energy_eV": {"rev-vdW-DF2": -0.43, "r²SCAN+rVV10": -0.4, "optB88-vdW": -0.45, "RPBE": -0.41}}, {"step": "1/3 Sc(s) + Al* → 1/3 Al3Sc(s)", "times": "3", "reaction_energy_eV": {"rev-vdW-DF2": -0.69, "r²SCAN+rVV10": -0.7, "optB88-vdW": -0.63, "RPBE": -0.69}}]}]}, "competing_reactions": {"fastest_steps_of_each_reactant_and_ligand": {"ScI3*": [{"step": "ScI3* → ScI2* + I*", "values": "as above"}, {"step": "ScI3* + Al* → ScI2* + AlI*", "rev-vdW-DF2": [0.89, 0.92, 2.5, 4.2, 5.4], "r²SCAN+rVV10": [0.83, 0.88, 3.0, 4.6, 5.7], "optB88-vdW": [0.92, 0.95, 2.2, 4.0, 5.2], "RPBE": [0.51, 0.64, 5.5, 6.7, 7.5], "bonds_at_the_saddle": "Sc–I 4.82 Å, I–Al 2.56 Å", "log10_prefactor": 12.3}, {"step": "Al(CH3CH(CH2)CH3)3* + ScI3* → Al(CH3CH(CH2)CH3)3I* + ScI2*", "note": "Its lowest proposed path only rose, with no saddle, so the barrier is a lower bound for that path.", "rev-vdW-DF2": [1.04, 1.04, 1.9, 4.0, 5.4], "r²SCAN+rVV10": [1.08, 1.08, 1.5, 3.6, 5.1], "optB88-vdW": [1.01, 1.01, 2.2, 4.2, 5.6], "RPBE": [0.76, 0.84, 2.9, 4.5, 5.6], "log10_prefactor": 13.1}, {"step": "ScI3* → ScI3(g)", "rev-vdW-DF2": [3.6, 3.6, -19.7, -13.2, -8.7], "r²SCAN+rVV10": [3.71, 3.71, -20.9, -14.2, -9.6], "optB88-vdW": [3.65, 3.65, -20.2, -13.7, -9.1], "RPBE": [2.21, 2.21, -4.9, -1.0, 1.7], "log10_prefactor": 18.4}], "Al(CH3CH(CH2)CH3)3*": [{"step": "Al(CH3CH(CH2)CH3)3* → Al(CH3CH(CH2)CH3)2* + CH3CH(CH2)CH3*", "values": "as above"}, {"step": "Al(CH3CH(CH2)CH3)3* → Al(CH3CH(CH2)CH3)3(g)", "rev-vdW-DF2": [1.57, 1.57, 2.6, 5.4, 7.4], "r²SCAN+rVV10": [1.59, 1.59, 2.4, 5.2, 7.2], "optB88-vdW": [1.68, 1.68, 1.4, 4.4, 6.5], "RPBE": [-0.37, 0.0, 13.0, 13.1, 13.1], "log10_prefactor": 19.2}, {"step": "Al(CH3CH(CH2)CH3)3* + ScI3* → Al(CH3CH(CH2)CH3)3I* + ScI2*", "values": "as above"}], "CH3CH(CH2)CH3*": [{"step": "CH3CH(CH2)CH3* → CH3C(CH2)CH3* + H*", "values": "as above"}]}, "the_precursor_alone": {"about": "One dose and purge of the precursor on the clean face at 400 °C, in rev-vdW-DF2's simulation.", "gases_given_off_less_taken_up_per_nm2": {"ScI3(g)": -0.81, "[ScI3]2(g)": -0.71, "AlI(g)": 0.051}, "left_on_each_nm2": {"ScI3*": 2.2, "Al*": 0.24}, "one_of_its_routes": "ScI3(g) → ScI3*", "steps": [{"step": "ScI3(g) → ScI3*", "rev-vdW-DF2": [-3.6, 0.0, 0.7, 2.2, 3.2], "r²SCAN+rVV10": [-3.71, 0.0, 0.0, 1.7, 2.9], "optB88-vdW": [-3.65, 0.0, 0.3, 2.0, 3.0], "RPBE": [-2.21, 0.0, 3.1, 3.5, 3.5]}]}, "by_thermodynamics": {"about": "Each reactant's most favourable overall reaction by itself or with the film, whatever its rate, among the calculated solids and this network's gases, by rev-vdW-DF2's free energy at 300 °C.", "ScI3": {"reaction": "[ScI3]2(g) → 2 ScI3(s)", "electronic energy, and free energy at 200, 300 and 400 °C with each gas at 1 bar, in eV": {"rev-vdW-DF2": [-2.71, -1.58, -1.35, -1.13], "r²SCAN+rVV10": [-3.03, -1.89, -1.67, -1.45], "optB88-vdW": [-3.09, -1.95, -1.73, -1.51], "RPBE": [-0.22, 0.92, 1.15, 1.37]}, "agreement": "The functionals disagree on the sign at 300 °C, where they differ by up to 2.88 eV, or 195% of its mean size."}, "Al(CH3CH(CH2)CH3)3": {"reaction": "5 Al3Sc(s) + Al(CH3CH(CH2)CH3)3(g) → 4 Al4C3(s) + 5 ScH2(s) + 17/2 H2(g)", "electronic energy, and free energy at 200, 300 and 400 °C with each gas at 1 bar, in eV": {"rev-vdW-DF2": [-2.2, -8.11, -8.73, -9.39], "r²SCAN+rVV10": [-3.0, -8.91, -9.53, -10.18], "optB88-vdW": [-4.45, -10.36, -10.99, -11.64], "RPBE": [3.6, -2.31, -2.93, -3.59]}, "agreement": "The functionals agree on the sign at 300 °C, where they differ by up to 8.06 eV, or 100% of its mean size."}}, "decomposition_in_the_gas": {"method": "Single points in Gaussian bases in our DFT code, on PBE0-D3(BJ) structures, for the single steps that a search with the learned potential OrbMol-v2 found likeliest. Saddles have transition-state theory's rates, and bonds that break without one a ceiling, from rejoining at every collision. The rates are for 10 Pa of the vapour in 100 Pa of N2, and are forward ones alone, so less is lost where the products rejoin. Surfaces, chains and routes of several steps aren't counted, and can be far faster. Against 5 measured rates of silanes' and aluminium alkyls' eliminations at high pressure, the rates were off by a mean factor of 18.1 in ωB97M-V, 19.8 in PBE0-D3(BJ) and 86.0 in r²SCAN-D4. As free-energy barriers, in ωB97M-V, 8 differences between them of over 0.2 eV (0.68 on average) were 29% off, and 100% had the right sign. So ωB97M-V missed our pass mark (tenfold, with differences under 50% off and 85% right in sign). No transition metal's rate was checked, nor the slowing at low pressure. These rates aren't in the simulation.", "ScI3": {"no_result": "It isn't given here."}, "Al(CH3CH(CH2)CH3)3": {"fastest_at_400_°C": "Al(CH3CH(CH2)CH3)3 → AlH(CH3CH(CH2)CH3)2 + CH3C(CH2)CH3", "doubts": ["Some of these results are doubtful; see the notes after them."], "log10 of the calculated channels' forward rate per second at 200, 300 and 400 °C": {"ωB97M-V": [1.4, 3.6, 5.1], "PBE0-D3(BJ)": [2.2, 4.3, 5.7], "r²SCAN-D4": [3.6, 5.4, 6.4], "ωB97M(2)": [1.1, 3.3, 4.9], "CCSD(T)": [1.1, 3.3, 4.9]}, "notes_on_the_results": {"doubts": ["This molecule is one of the check's. At 140 °C and high pressure, ωB97M-V's rate for single molecules is 280 times too fast."]}}}}, "simulated_growth": {"about": "Simulated every 25 °C. Growth is the metal's atoms a nm² in the last cycle, and counts from 0.15. It's unlimited, as in chemical vapour deposition, if it's over 30 or if a dose of the precursor by itself still deposits over a quarter as much after 200 to 1,900 s of it, on the shared steps, which lack any traps or routes that this cycle's add. That deposit may then still be changing, by tenfold or more. What one reactant deposits otherwise is named at about that share, and etching is a net loss of the metal. Such rates assume an endless supply of gas. Self-limited growth needn't be saturated, since the cycle may clear the residues that stop a reactant by itself. A window is where growth is self-limited, the metal's share of the deposit is within 9 at.% of the film's, the precursor doesn't go on depositing with its residues, and no foreign solid is named. One is named only if it's favoured at the end of every dose (in unlimited growth, of the precursor's), among the elements and the incomplete set of compounds, nearly all binary, that were calculated. The face also has to hold over one atom a nm² of each of its foreign elements, even if only in whole ligands, so a solid may be favoured within a window too. Of several, the one that gains most for each of its atoms is named, though another may be more stable. Where the cycles swing, and no solid passes that test in all of them, one that passes it in over half of them is named. All four functionals put every checked deposition from a halide, a carbonyl or RuO4 too far uphill, by about half of its enthalpy's mean size, so a lack of growth, or etching, may be false even where they agree.", "doubt": "In rev-vdW-DF2 ScI3's dose is over 10,000 times its vapour pressure at 50 to 325 °C, so it would probably just condense there. The model doesn't let it, so any growth there may be false.", "rev-vdW-DF2": {"outcomes": {"50 °C": "no growth of Al3Sc, with solid ScH2 favoured", "75 °C": "no growth of Al3Sc", "100 °C": "no growth of Al3Sc; the co-reactant by itself, from the clean face, goes on depositing its own metal", "125 to 150 °C": "the cycles deposit an excess of the co-reactant's metal, with solid Al4C3 favoured; the co-reactant by itself, from the clean face, goes on depositing its own metal", "175 °C": "the cycles deposit an excess of the co-reactant's metal, with solid C favoured; the co-reactant by itself, from the clean face, goes on depositing its own metal", "200 °C": "the cycles deposit an excess of the co-reactant's metal; the co-reactant by itself, from the clean face, goes on depositing its own metal", "225 to 325 °C": "the cycles deposit an excess of the co-reactant's metal, with solid C favoured; the co-reactant by itself, from the clean face, goes on depositing its own metal", "350 to 400 °C": "the cycles deposit an excess of the co-reactant's metal, off the film's composition, with solid C favoured; the co-reactant by itself, from the clean face, goes on depositing its own metal", "425 to 650 °C": "the cycles deposit an excess of the co-reactant's metal, off the film's composition, with solid C favoured; a dose converts or removes nearly all of the main solid within reach, so the amounts may depend on that assumed depth; the co-reactant by itself, from the clean face, goes on depositing its own metal"}, "°C": [100, 150, 200, 250, 300, 350, 400], "Sc in a cycle": [0, 0.037, 0.1, 0.13, 0.074, 0.33, 1.5], "Al in a cycle": [0, 7.8, 210, 3100, 28000, 170000, 600000], "Sc from the precursor alone": [0, 0, 0, 0, 0, 0, 0], "atoms from Al(CH3CH(CH2)CH3)3 alone, in one dose after a long exposure of the clean face": [0.16, 9.4, 210, 3100, 28000, 170000, 600000], "at_100_°C_where_the_cycles_give_no_growth": {"left_on_each_nm2": {"Al*": 12, "Al(CH3CH(CH2)CH3)*": 3.0, "ScI3*": 2.2, "H*": 0.74}, "most_limiting_step": "None was found within a few cycles, but making Al(CH3CH(CH2)CH3)* → Al* + CH3CH(CH2)CH3* ten times faster both ways helps later. Over the last 20 of 200 more cycles the mean growth is 0.00046 with that haste, and 0.00026 without. No other step was followed so long."}}, "r²SCAN+rVV10": {"outcomes": {"50 °C": "no growth of Al3Sc, with solid ScH2 favoured", "75 to 125 °C": "no growth of Al3Sc", "150 °C": "no growth of Al3Sc, with solid Al4C3 favoured", "175 °C": "no growth of Al3Sc, with solid Al4C3 favoured; the co-reactant by itself, from the clean face, goes on depositing its own metal", "200 °C": "the cycles deposit an excess of the co-reactant's metal, with solid Al4C3 favoured; the co-reactant by itself, from the clean face, goes on depositing its own metal", "225 °C": "the cycles deposit an excess of the co-reactant's metal, with solid C favoured; the co-reactant by itself, from the clean face, goes on depositing its own metal", "250 °C": "the cycles deposit an excess of the co-reactant's metal; the co-reactant by itself, from the clean face, goes on depositing its own metal", "275 to 375 °C": "the cycles deposit an excess of the co-reactant's metal, with solid C favoured; the co-reactant by itself, from the clean face, goes on depositing its own metal", "400 to 525 °C": "the cycles deposit an excess of the co-reactant's metal, off the film's composition, with solid C favoured; the co-reactant by itself, from the clean face, goes on depositing its own metal", "550 to 650 °C": "the cycles deposit an excess of the co-reactant's metal, off the film's composition, with solid C favoured; a dose converts or removes nearly all of the main solid within reach, so the amounts may depend on that assumed depth; the co-reactant by itself, from the clean face, goes on depositing its own metal"}, "°C": [100, 150, 200, 250, 300, 350, 400], "Sc in a cycle": [0, 0, 0.035, 0.08, 0, 0.037, 0.17], "Al in a cycle": [0, 0, 3.5, 67, 820, 6900, 41000], "Sc from the precursor alone": [0, 0, 0, 0, 0, 0, 0], "atoms from Al(CH3CH(CH2)CH3)3 alone, in one dose after a long exposure of the clean face": [0, 0.098, 4.1, 66, 820, 6900, 41000], "still_changing_in_the_last_cycle": "275 °C", "at_175_°C_where_the_cycles_give_no_growth": {"left_on_each_nm2": {"Al*": 14, "Al(CH3CH(CH2)CH3)*": 3.0, "ScI3*": 2.3, "H*": 0.23}, "most_limiting_step": "Al(CH3CH(CH2)CH3)* → Al* + CH3CH(CH2)CH3*, in the dose and purge of Al(CH3CH(CH2)CH3)3. Its barrier on the bare face is 1.37 eV. Made ten times faster both ways, it raises the growth a few cycles later from 0.0053 to 0.018, the most of 19 tried that pile up no residue. Over the last 20 of 200 more cycles the mean growth is 0.018 with that haste, and 0.0053 without."}}, "optB88-vdW": {"outcomes": {"50 °C": "no growth of Al3Sc, with solid ScH2 favoured", "75 °C": "no growth of Al3Sc", "100 °C": "no growth of Al3Sc; the co-reactant by itself, from the clean face, goes on depositing its own metal", "125 °C": "no growth of Al3Sc, with solid Al4C3 favoured; the co-reactant by itself, from the clean face, goes on depositing its own metal", "150 to 200 °C": "the cycles deposit an excess of the co-reactant's metal, with solid Al4C3 favoured; the co-reactant by itself, from the clean face, goes on depositing its own metal", "225 °C": "the cycles deposit an excess of the co-reactant's metal; the co-reactant by itself, from the clean face, goes on depositing its own metal", "250 °C": "the cycles deposit an excess of the co-reactant's metal, with solid C favoured; the co-reactant by itself, from the clean face, goes on depositing its own metal", "275 to 375 °C": "the cycles deposit an excess of the co-reactant's metal, off the film's composition, with solid C favoured; the co-reactant by itself, from the clean face, goes on depositing its own metal", "400 to 650 °C": "the cycles deposit an excess of the co-reactant's metal, off the film's composition, with solid C favoured; a dose converts or removes nearly all of the main solid within reach, so the amounts may depend on that assumed depth; the co-reactant by itself, from the clean face, goes on depositing its own metal"}, "°C": [100, 150, 200, 250, 300, 350, 400], "Sc in a cycle": [0, 0.017, 0.1, 0.12, 0.35, 0.93, 3.4], "Al in a cycle": [0, 6.6, 180, 2800, 26000, 170000, 660000], "Sc from the precursor alone": [0, 0, 0, 0, 0, 0, 0], "atoms from Al(CH3CH(CH2)CH3)3 alone, in one dose after a long exposure of the clean face": [0.15, 9.1, 200, 2900, 26000, 170000, 660000], "at_125_°C_where_the_cycles_give_no_growth": {"left_on_each_nm2": {"Al*": 14, "Al(CH3CH(CH2)CH3)*": 3.1, "ScI3*": 2.2, "H*": 0.91}}}, "RPBE": {"outcomes": {"50 to 650 °C": "no growth of Al3Sc"}, "°C": [100, 150, 200, 250, 300, 350, 400], "Sc in a cycle": [0, 0, 0, 0, 0, 0, 0], "Al in a cycle": [0, 0, 0, 0, -0.0052, 0, 0], "Sc from the precursor alone": [0, 0, 0, 0, 0, 0, 0], "still_changing_in_the_last_cycle": "500 and 550 to 600 °C", "where_the_layer_swings_from_cycle_to_cycle_so_that_the_last_ones'_mean_is_given": "625 to 650 °C", "at_400_°C_where_the_cycles_give_no_growth": {"left_on_each_nm2": {}, "most_limiting_step": "AlI* → AlI(g), in the dose and purge of ScI3. Its barrier on the bare face is 1.86 eV. Made ten times faster both ways, it raises the growth a few cycles later from 0.00041 to 0.0034, the most of 2 tried that pile up no residue. Over the last 20 of 200 more cycles the mean growth is 0.0021 with that haste, and 0.00029 without."}}, "rev-vdW-DF2, if every adsorbate crowds every other": {"50 to 100 °C": "no growth of Al3Sc", "125 to 325 °C": "no growth of Al3Sc; the co-reactant by itself, from the clean face, goes on depositing its own metal", "350 °C": "growth; the co-reactant by itself, from the clean face, goes on depositing its own metal", "375 to 400 °C": "growth, off the film's composition; the co-reactant by itself, from the clean face, goes on depositing its own metal", "425 to 475 °C": "growth; the co-reactant by itself, from the clean face, goes on depositing its own metal", "500 °C": "growth, with solid C favoured; the co-reactant by itself, from the clean face, goes on depositing its own metal", "525 to 650 °C": "growth, with solid C favoured; a dose converts or removes nearly all of the main solid within reach, so the amounts may depend on that assumed depth; the co-reactant by itself, from the clean face, goes on depositing its own metal"}, "rev-vdW-DF2, if a metal atom can join or leave the film with one halogen, as at a kink": {"50 °C": "no growth of Al3Sc, with solid ScH2 favoured", "75 °C": "no growth of Al3Sc", "100 °C": "no growth of Al3Sc; the co-reactant by itself, from the clean face, goes on depositing its own metal", "125 to 150 °C": "the cycles deposit an excess of the co-reactant's metal, with solid Al4C3 favoured; the co-reactant by itself, from the clean face, goes on depositing its own metal", "175 °C": "the cycles deposit an excess of the co-reactant's metal, with solid C favoured; the co-reactant by itself, from the clean face, goes on depositing its own metal", "200 to 250 °C": "the cycles deposit an excess of the co-reactant's metal, off the film's composition, with solid C favoured; the co-reactant by itself, from the clean face, goes on depositing its own metal", "275 to 325 °C": "the cycles deposit an excess of the co-reactant's metal, with solid C favoured; the co-reactant by itself, from the clean face, goes on depositing its own metal", "350 to 375 °C": "the cycles deposit an excess of the co-reactant's metal, off the film's composition, with solid C favoured; the co-reactant by itself, from the clean face, goes on depositing its own metal", "400 to 650 °C": "the cycles deposit an excess of the co-reactant's metal, off the film's composition, with solid C favoured; a dose converts or removes nearly all of the main solid within reach, so the amounts may depend on that assumed depth; the co-reactant by itself, from the clean face, goes on depositing its own metal"}}, "one_simulated_cycle": {"about": "Cycle 4 of rev-vdW-DF2's simulation at 350 °C, on each nm². Only the largest amounts are given.", "doses": [{"dose": "ScI3", "gases_given_off_less_taken_up": {"AlI(g)": 0.36, "[ScI3]2(g)": -0.18, "ScI3(g)": 0.022}, "left_after_its_purge": {"Al*": 14, "C2*": 5.6, "C*": 1.1, "ScI3*": 0.17, "AlI*": 0.086}, "change_in_solids": {"Al(s)": -0.95, "Al3Sc(s)": 0.16}}, {"dose": "Al(CH3CH(CH2)CH3)3", "gases_given_off_less_taken_up": {"CH3C(CH2)CH3(g)": 510000, "H2(g)": 260000, "Al(CH3CH(CH2)CH3)3(g)": -170000, "C2H4(g)": 20, "CH3CH(CH3)CH3(g)": 1.9, "Al(CH3CH(CH2)CH3)2I(g)": 0.62, "CH4(g)": 0.33}, "left_after_its_purge": {"Al*": 14, "C2*": 5.3, "C*": 1.8}, "change_in_solids": {"Al(s)": 170000, "Al3Sc(s)": 0.17}}]}, "simulated_window_up_to_400_°C": {"rev-vdW-DF2": "none", "r²SCAN+rVV10": "none", "optB88-vdW": "none", "RPBE": "none", "agreement": "No functional has one.", "rev-vdW-DF2, if every adsorbate crowds every other": "none", "rev-vdW-DF2, if a metal atom can join or leave the film with one halogen, as at a kink": "none"}}